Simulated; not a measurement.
{"formula": "Sr2PdAgIn4", "space_group": "Amm2", "property": "relaxed structure and formation energy", "method": {"name": "r²SCAN", "program": "dft", "known_error": "On alloys and other crystals with few anions or none in our tests, it missed measured formation enthalpies by 0.05 eV per atom and volumes by 1.5% on average. Its competing phases and elements may have used one too. Put on one zero, their energies agreed within 0.13 meV per atom in nine of ten, but about one magnetic run in fifty ended in another state."}, "notes": ["A learned potential took the relaxation's first steps, and DFT finished it. No distortion of lower symmetry was looked for, except any that an order of spins or orbitals brings, so the crystal may be unstable against one.", "The hull is built from a list of measured and predicted phases of these elements, in the same method. Most of those were relaxed by a learned potential and then loosely by DFT, which in a few left the potential's cell as it was.", "In our tests the cohesive energies of 22 transition metals missed by 0.4 eV per atom on average, and a compound carries its elements' errors in proportion.", "The states at the Fermi level are averaged over about 0.1 eV.", "A label such as Sr1 counts that element's sites, in the structure's order.", "The formation energy is relative to fcc Sr (ferromagnetic in r²SCAN, unlike the real metal; the moments lower that metal by about 8 meV per Sr atom), fcc Pd (ferromagnetic in r²SCAN, unlike the real metal; the moments lower that metal by about 10 meV per Pd atom), fcc Ag and tetragonal In.", "Our list of phases has no other structure of this formula, so none was compared."], "structure": {"cell": {"a": 7.871, "b": 4.626, "c": 11.184}, "sites": [["Sr", "2a", 0, 0, 0], ["Sr", "2b", 0.5, 0, 0.1272], ["Pd", "2a", 0, 0, 0.2792], ["Ag", "2b", 0.5, 0, 0.8433], ["In", "4c", 0.1904, 0, 0.7115], ["In", "4c", 0.2997, 0, 0.4135]], "relaxed_in": "r²SCAN", "before_relaxation": {"source": "a calculated one from the Open Quantum Materials Database", "space_group": "Amm2", "cell": {"a": 7.988, "b": 4.629, "c": 11.171}, "sites": [["Sr", "2a", 0, 0, 0], ["Sr", "2b", 0.5, 0, 0.1266], ["Pd", "2a", 0, 0, 0.2807], ["Ag", "2b", 0.5, 0, 0.8417], ["In", "4c", 0.1915, 0, 0.7096], ["In", "4c", 0.2987, 0, 0.4152]]}}, "values": {"formation_energy_eV_per_atom": -0.563, "energy_above_hull_meV_per_atom": 18, "cohesive_energy_eV_per_atom": 3.08, "band_gap_eV": 0.0, "states_at_fermi_level_per_eV_per_atom": 0.38, "unenhanced_sommerfeld_coefficient_mJ_per_K2_per_mol_of_atoms": 0.9, "density_g_per_cm3": 6.92, "volume_Å3_per_atom": 25.46, "magnetic_order": "none", "dimensions_of_bonding": 3, "is_polar": true, "nearest_neighbours_Å": {"Pd–In": 2.8, "Ag–In": 2.85, "Sr–Pd": 3.12, "Sr–Ag": 3.18}, "neighbours": {"Sr1": "3 Pd (1 at 3.12 and 2 at 3.38 Å) and 10 In (4 at 3.44, 2 at 3.56 and 4 at 3.63 Å)", "Sr2": "3 Ag (1 at 3.18 and 2 at 3.35 Å) and 10 In (4 at 3.49, 2 at 3.57 and 4 at 3.68 Å)", "Pd": "6 In (2 at 2.80 and 4 at 2.86 Å) and 3 Sr (1 at 3.12 and 2 at 3.38 Å)", "Ag": "6 In (2 at 2.85 and 4 at 2.91 Å) and 3 Sr (1 at 3.18 and 2 at 3.35 Å)", "In1": "1 Ag at 2.85 Å, 2 Pd at 2.86 Å, 4 In (1 at 3.00, 2 at 3.35 and 1 at 3.44 Å) and 5 Sr (2 at 3.49, 1 at 3.56 and 2 at 3.63 Å)", "In2": "1 Pd at 2.80 Å, 2 Ag at 2.91 Å, 4 In (1 at 3.15, 2 at 3.35 and 1 at 3.44 Å) and 5 Sr (2 at 3.44, 1 at 3.57 and 2 at 3.68 Å)"}, "lowest_mixture_of_other_formulas": [{"formula": "SrPdIn2", "space_group": "Cmcm", "share_of_atoms": 0.5, "formation_energy_eV_per_atom": -0.697, "structure_is_from": "the Materials Project"}, {"formula": "SrIn2", "space_group": "P6_3/mmc", "share_of_atoms": 0.375, "formation_energy_eV_per_atom": -0.621, "structure_is_from": "the Materials Project"}, {"formula": "Ag", "share_of_atoms": 0.125}], "energy_above_that_mixture_meV_per_atom": 18}, "notes_on_the_results": {"notes": ["No moments survive from a start with parallel spins."]}, "run_times": {"relaxation_and_ground_state": ["The learned potential PET-MAD, first guess at the structure, which DFT may not use (8 atoms): 15 s on 4 vCPUs (Intel Xeon).", "r²SCAN single point, 4 runs (8 atoms): from 17 s (192 k-points, light settings) to 39 s (480 k-points) on 4 vCPUs (AMD EPYC), summing to 1.9 min.", "r²SCAN relaxation, 2 runs (8 atoms): 24 s (240 k-points, 7 steps) and 26 s (480 k-points, 5 steps) on 16 vCPUs (AMD EPYC).", "r²SCAN single point with band energies (8 atoms, 240 k-points, bands at 172 k-points): 22 s on 16 vCPUs (AMD EPYC).", "Together these used 28 vCPU-minutes."]}}